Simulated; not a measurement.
{"property": "XPS core-level shifts at a defect", "host": "silicon", "formula": "Si", "space_group": "Fd-3m", "defect": "Ge on a site of Si next to an interstitial F", "symbol": "Ge_Si–F_i(-1)", "charge": -1, "series": ["Core-level shifts of F in silicon", "Core-level shifts of Ge in silicon", "Core-level shifts of the host's atoms around a guest on a site of Si next to an interstitial F in silicon"], "method": "Every value is calculated by DFT, and not measured, in the plane-wave PAW program VASP 6.6.1. The cell has 216 sites, on a lattice from r²SCAN in our DFT code, with one mean-value k-point, a cutoff of 410 eV, a finer grid for the density than usual and the PAW files F, Ge_d_GW and Si_GW. The start is the lowest state of this charge in an earlier search of many sites, shapes and spins, in r²SCAN and HSE06. Its relaxation is in the meta-GGA r²SCAN, as a closed shell. That state's bonds, charges and core levels are used to choose at most three atoms, within 5.5 Å of the defect. On that structure, r²SCAN, the screened hybrid HSE06 and the GGA PBEsol give each one's binding energy as the difference of two total energies (ΔSCF), without and with a whole core hole. Its electron leaves the cell, the valence electrons relax, and the atoms and the other core electrons are held. The hole has no spin, and there is no spin–orbit coupling. Such an energy holds a constant of the PAW file, so only its shift is given, from a reference in the same supercell. Our own code aligns each cell with the perfect one by its far atoms' core levels, and takes out the potential of a charged defect's images, as Kumagai and Oba's point charges (Phys. Rev. B 89, 195205) in the crystal's calculated static permittivity. The warm-ups start from neutral atoms' density, which in a charged cell draws a harmless warning from VASP's mixer (BRMIX).", "definitions": "A positive shift is to a higher binding energy. It's that between two peaks of one sample, with one Fermi level, in the limit of few defects. A defect that moves the Fermi level also moves all the peaks together, which isn't counted. A charged defect's own potential is counted, with no screening by free carriers or by a nearby defect of the other sign. The initial-state part is from the Kohn–Sham core level in the ground state, and the screening part is the rest, which is negative where the electrons screen the hole better than at the reference. The final state is the one that an SCF with a closed shell reached, and there are no satellites, widths or intensities. Few atoms lie beside a dilute defect, so a shift doesn't show that its peak could be seen. A small v is a vacancy.", "lab_check": "This method missed its lab check, whose mark was a mean miss of 25%. On 36 shifts of a host's atom with one or two known bonds changed, r²SCAN's mean miss was 0.63 eV, or 56% of the measured shifts' mean size (59% in HSE06 and 52% in PBEsol). Of the 34 that were measured at 0.3 eV or more, it gave 33 the right sign and 1 almost no shift, but it gave the smaller shift of Si–H in silicon the wrong sign. All are lines of O, C, Si, Ge or As, so no metal's line was checked, and none was measured at a lone defect in a bulk crystal. They are of the same bond at a surface, at an interface or in a film, where its strain, screening and charge differ. Our shift was too large in 13 of the 14 where our defect was charged (mostly O–H), and too small in 15 of the 22 where it was neutral. On 6 shifts between two forms of a guest, mostly in heavily doped or implanted samples, r²SCAN's mean miss was 2.55 eV (89%), with every sign right. Most of that miss is from two shifts in SiO₂ between forms of opposite charge, which it made about 2.5 times too large.", "known_error": "In our tests in r²SCAN, a cell about twice as large moved 35 shifts at 16 charged defects by a mean 0.02 eV (1.5% of their mean size) and at most 0.08, and 12 shifts at 6 neutral ones by a mean 0.04 eV (6%) and at most 0.15, at a deep defect in silicon. A cutoff of 600 eV with harder PAW files for the light elements moved 20 shifts by a mean 0.01 eV (0.7%). Like atoms' core levels in the perfect cells differ by up to 0.04 eV, and mostly by under 0.01, so a shift of under 0.1 eV means little. Searching 61 defects again, with three times the random moves, found a lower state at 7 of their 183 stable charges (4%).", "notes": ["With one k-point, atoms that should be alike beside a deep defect in silicon can differ in their places and shifts, and the most shifted of them is the one given. ", "In our tests on a few gas molecules, the frozen core of this PAW file for Si made Si 2p shifts about 10% larger than all-electron ΔSCF's in PySCF with bonds to F or Cl, and about 20% with bonds to O."], "lines": [{"line": "F 1s", "atom": "F1", "which": "the defect's own F", "neighbours_in_r²SCAN": "1 Si at 1.88 Å", "against": "the line of F_i(+1) in the same crystal", "shift_eV": {"r²SCAN": -4.6, "HSE06": -4.67, "PBEsol": -4.25}, "agreement_between_methods": "The three methods agree on the sign. They span 0.42 eV, or 9% of their mean size.", "parts_in_r²SCAN_eV": {"initial_state": -3.86, "screening": -0.74}, "alignment_and_images_included_in_r²SCAN_eV": -0.44, "reference_sites_in_r²SCAN": [{"neighbours": "2 Si at 1.75 Å"}]}, {"line": "Ge 2p", "atom": "Ge2", "which": "the defect's own Ge", "neighbours_in_r²SCAN": "4 Si at 2.40 to 2.48 Å", "against": "the line of Ge_Si(0) in the same crystal", "shift_eV": {"r²SCAN": -0.61, "HSE06": -0.62, "PBEsol": -0.56}, "agreement_between_methods": "The three methods agree on the sign. They span 0.06 eV, or 10% of their mean size.", "parts_in_r²SCAN_eV": {"initial_state": -0.59, "screening": -0.02}, "alignment_and_images_included_in_r²SCAN_eV": -0.19, "reference_sites_in_r²SCAN": [{"neighbours": "4 Si at 2.39 to 2.40 Å"}]}, {"line": "Si 2p", "atom": "Si3", "which": "the Si whose bonds the defect changes most, or one of several such, which is on or near a site of its own, 1.9 Å from the nearest part of the defect", "neighbours_in_r²SCAN": "1 F at 1.88 Å, 3 Si at 2.37 Å and 1 Ge at 2.48 Å", "against": "the line of Si in the perfect crystal", "agreement_between_methods": "The three methods agree that it's within 0.1 eV of zero. They span 0.01 eV.", "parts_in_r²SCAN_eV": {"initial_state": -0.05, "screening": 0.02}, "alignment_and_images_included_in_r²SCAN_eV": -0.21, "reference_sites_in_r²SCAN": [{"neighbours": "4 Si at 2.36 Å"}]}], "structure_in_r²SCAN": {"shape": "One F lies between the sites, with 1 Si at 1.88 Å. One Ge lies on a 4-fold site of Si, with 4 Si at 2.40 to 2.48 Å. Those two atoms are 4.36 Å apart.", "largest_force_eV_per_Å": 0.02, "triplet_above_the_closed_shell_at_this_structure_and_k_point_eV": 1.08, "nearest_and_most_shifted_atoms": {"columns": "atom, x, y and z (Å from the defect's middle), and initial-state shift (eV; F 1s, Ge 2p and Si 2p) from its own site in the perfect crystal, or for one of the defect's own atoms from its reference", "rows": ["F1 -1.259 -1.259 1.260 -3.86", "Ge2 1.259 1.260 -1.260 -0.59", "Si3 -0.174 -0.173 0.174 -0.05", "Si4 -0.023 2.697 -2.697 -0.25", "Si5 2.697 2.697 0.023 -0.25", "Si6 2.697 -0.023 -2.698 -0.25", "Si7 0.012 -2.755 2.755 -0.33", "Si8 -2.756 0.012 2.755 -0.33", "Si9 -2.756 -2.755 -0.012 -0.33", "Si10 1.428 -1.404 1.404 -0.54", "Si11 -1.404 1.429 1.404 -0.54", "Si12 -1.404 -1.404 -1.428 -0.54", "Si13 -1.377 -1.377 4.109 -0.33", "Si14 -1.377 -4.109 1.377 -0.33", "Si15 -4.109 -1.377 1.377 -0.33", "Si16 1.355 -1.382 -4.075 -0.25", "Si17 1.344 -4.120 4.121 -0.37", "Si18 -4.121 1.345 4.121 -0.37", "Si19 -4.121 -4.120 -1.345 -0.37"]}, "references": {"F_i(+1)": "One F lies between the sites, with 2 Si at 1.75 Å. Of the host's other atoms, these have drawn apart: Si–Si from 2.36 to 3.50 Å.", "Ge_Si(0)": "One Ge lies on a 4-fold site of Si, with 4 Si at 2.39 to 2.40 Å."}, "primitive_cell_Å": ["0.0000 2.7221 -2.7221", "-2.7221 -2.7221 0.0000", "0.0000 2.7221 2.7221"], "supercell_matrix": [[-3, -6, -3], [-3, 0, 3], [-3, 0, -3]], "nearest_image_Å": 16.3}, "run_times": ["r²SCAN relaxation in VASP, with core levels and a triplet's single point, 3 runs (216 to 217 atoms): 1,020 to 2,757 s each on 16 vCPUs (AMD EPYC).", "r²SCAN relaxation of the perfect cell in VASP, with core levels (216 atoms): 643 s on 16 vCPUs (AMD EPYC).", "r²SCAN single point in VASP, and its Bader charges in critic2 (216 atoms): 1,472 s on 16 vCPUs (AMD EPYC).", "r²SCAN single points without a core hole and with each, in VASP, from a semilocal warm-up, 4 runs (216 to 217 atoms): 648 to 3,293 s each on 16 vCPUs (AMD EPYC, Intel Xeon).", "HSE06 single point without a core hole, in VASP, from a semilocal warm-up, 4 runs (216 to 217 atoms): 1,165 to 1,694 s each on 16 vCPUs (AMD EPYC, Intel Xeon).", "HSE06 single point with a core hole, in VASP, from a semilocal warm-up, 6 runs (216 to 217 atoms): 1,073 to 2,840 s each on 16 vCPUs (AMD EPYC, Intel Xeon).", "PBEsol single points without a core hole and with each, in VASP, from a semilocal warm-up, 4 runs (216 to 217 atoms): 422 to 1,559 s each on 16 vCPUs (AMD EPYC).", "PBEsol single point without a core hole, in VASP, from a semilocal warm-up (216 atoms): 143 s on 16 vCPUs (Intel Xeon)."]}